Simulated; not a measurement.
{"formula": "BaZnAl", "space_group": "Cmcm", "property": "orbital make-up of the electronic states", "method": {"name": "r²SCAN+rVV10, with Löwdin's projections of the states", "program": "our DFT code", "known_error": "In our tests on 61 crystals, our DFT code and VASP agreed within 0.05 eV on a centre and 1 point on a share nine times in ten, but another choice of orbitals often changes a share by 10 to 60% of itself, and typically moves a centre by 0.1 eV, or by 0.3 for an early metal's d and 0.7 for a metal's p."}, "notes": ["Our DFT code projects the states on free atoms' orbitals, made orthogonal by Löwdin's method, and our own script averages over energy, so counts and shares are approximate.", "A shell's centre is the mean energy of the middle 80% of its filled states, over all its element's atoms, and its marks are the means around their 10% and 90% points. Its count includes its share of the bonds, so a formally empty shell has one too.", "In our tests against measurement (in arXiv:1505.05245 and arXiv:2007.11150), r²SCAN put the d states of Zn and Cd 1.6 to 3.2 eV too high.", "Energies are from the Fermi level, and states are counted down to −17 eV. A shell may have gaps between its marks, so its centre is a mean and needn't be a level. Weight in a distant band can pull a mark far out, and the centre too.", "Densities of states are of both spins, and are converged to about 5%, except beside narrow peaks and in dips. Those at the Fermi level are averaged over about 0.1 eV, so beside a steep edge they take in its tail.", "The rest of the states lies in shells that aren't named, such as most elements' outer s, or in no orbital, as between the atoms. Most metals' empty p shells aren't projected on, so their neighbours' counts and shares take in part of that weight.", "The empty d shell of Ba is projected on for the shares, and not for the counts.", "The d shell of Ba is wide enough to take in part of the neighbours' states, so its weight at the Fermi level can be too high.", "These states are calculated without spin–orbit coupling, which would split Ba 5p."], "values": {"filled_shells": {"Ba 5p": {"electrons_per_atom": 6.0, "centre_eV": -14.11, "lower_mark_eV": -14.3, "upper_mark_eV": -13.9}, "Zn 3d": {"electrons_per_atom": 10.0, "centre_eV": -7.42, "lower_mark_eV": -7.6, "upper_mark_eV": -7.3}, "Al 3p": {"electrons_per_atom": 2.9, "centre_eV": -2.84, "lower_mark_eV": -7.3, "upper_mark_eV": -0.5}}, "states_at_the_fermi_level_per_eV_per_atom": 0.5, "mean_states_per_eV_per_atom_in_ranges_from_the_fermi_level": {"−1.5 to 0 eV": 0.54, "−0.3 to 0 eV": 0.54, "0 to 0.3 eV": 0.5, "0 to 1.5 eV": 0.55}, "shares_at_the_fermi_level_percent": {"Ba 5d": 45, "Al 3p": 24, "Zn 3d": 1, "the rest": 30}, "states_at_the_fermi_level_per_eV_per_atom_of_its_element": {"Ba 5d": 0.68, "Zn 3d": 0.012, "Al 3p": 0.36}}, "structure": {"cell": {"a": 4.279, "b": 20.033, "c": 4.297}, "sites": [["Ba", "4c", 0, 0.1043, 0.25], ["Zn", "4c", 0, 0.3232, 0.25], ["Al", "4c", 0, 0.7501, 0.25]], "relaxed_in": "r²SCAN+rVV10", "starting_structure": "a calculated one from the Alexandria database"}, "ground_state": {"method": "r²SCAN+rVV10", "program": "our DFT code", "energy_above_hull_meV_per_atom": 52, "magnetic_order": "none"}, "notes_on_the_results": {"notes": ["Within 1.5 eV of the Fermi level the density of states, per eV and atom and averaged over about 0.1 eV, is highest (0.73) at +0.85 eV. Within 1.5 eV of the Fermi level it is lowest (0.41) at −1.25 eV."]}, "run_times": {"this_property": ["Our DFT code, r²SCAN+rVV10 single point with density of states, 2 runs (6 atoms, 648 k-points, 3,840-point k-mesh for the density of states): 24 to 41 s each on 16 vCPUs (AMD EPYC).", "Of these, the runs added for the analysis of the shells (methods run: r²SCAN+rVV10) used 11 vCPU-minutes.", "Of these, the runs added for the analysis of the Fermi level (methods run: r²SCAN+rVV10) used 6.4 vCPU-minutes.", "A calculation may also rest on runs that weren't added for it."]}}